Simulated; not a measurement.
{"property": "adsorption energy", "adsorbate": "tBuNH2", "adsorbate_name": "tert-butylamine", "adsorbate_formula": "C4H11N", "surface": "bare Ru(0001)", "series": ["Adsorption of ammonia and the primary amines, RNH2, on bare Ru(0001), changing the group R", "Adsorption of tBuNH2 on the close-packed faces of bare metals, changing the metal", "Adsorption of tBuNH2 on the metals, nitrides and oxides that meet in selective deposition, changing the surface", "Adsorption of tBuNH2 on Ru(0001), changing how the surface is ended"], "definition": "The energy of the slab with one adsorbate, less those of the relaxed clean slab and the free adsorbate, so that a negative one means binding. It has no zero-point, thermal or spin–orbit term.", "method": "Plane-wave PAW DFT, with a dipole correction and Gaussian smearing of 0.2 eV, extrapolated to none. r²SCAN+rVV10 relaxed the slabs at a cutoff of 570 eV with a shifted 2×2 mesh, and their energies are single points with a shifted 3×3 mesh. rev-vdW-DF2 and vdW-DF2 each relaxed the lowest structure and its references again, with no search of its own (so a looser form may be lower in it) and with the slab scaled to its own lattice, at 510 eV (570 for vdW-DF2). The free adsorbate is in a box, at Γ with 0.01 eV of smearing, relaxed from a conformer that the learned potential OrbMol chose. The DFT code's cutoffs are the middle of a smooth edge, and its single points have its search for lower electronic states. The slab's runs have no spin.", "slab": "The slab was cut from the bulk crystal, with 4 atomic layers. The lowest 2 are held at the bulk's places. Its cell has 64 Ru, and one adsorbate on one side, which is 0.99 per nm².", "search": "The learned potential PET-MAD with D3 and another learned potential proposed poses from 240 starts and 48 further moves. DFT took a few steps in 9 trials, and went on to relax 4. The search was for the whole molecule, and didn't look for its reactions, whose products may lie much lower. Starts were put in contact, so a barrier may lie between the gas and a structure here.", "known_errors": "Against 16 measured energies of NH₃ and small organic molecules on Cu, Ag, Au and Pt, r²SCAN+rVV10 failed our check. It missed them by 0.22 eV on average (31% of their mean), always binding too strongly, and changes between like cases by 0.22 eV (42%). The other methods' errors in the energies were 11% in rev-vdW-DF2, 34% in vdW-DF2 and 55% in RPBE (4 cases). Against the RPA on its own structures, on Cu, Ru, Mo and TiN, r²SCAN+rVV10 bound molecules more strongly by 0.42 eV on average (44%, in 38 cases), and atoms and radicals by 0.45 eV (12%, in 17). rev-vdW-DF2 did so by 21% and 13%. In 70 random cases, two searches that were at least as thorough as this one differed by over 0.05 eV in five (by up to 1.2 eV, or about 50%), and in a sixth only one of them found a minimum with the molecule whole. So a lower structure is missed in a few per cent or more. In 25 cases, 1.3 to 2 times the area moved the energy by 0.02 eV on average (1%), and 0.19 at most. On ten metallic faces two more held layers moved CO's and O's energies by 0.06 eV on average (2%), and by 0.13 at most.", "adsorption_energy_eV": {"r²SCAN+rVV10": -1.64, "rev-vdW-DF2": -1.44, "vdW-DF2": -1.05}, "agreement": "The 3 functionals agree on the sign. They span 0.59 eV, or 36% of r²SCAN+rVV10's value.", "log10_of_the_desorption_rate_per_s": {"about": "Only an estimate, which takes the binding energy for the barrier. Its prefactor of 1e16 per second is assumed, and could be off by two or three powers of ten. Each 0.1 eV of error in the energy is about another, and r²SCAN+rVV10 mostly binds too strongly, so the true rate is probably higher, and may lie outside the range. A reaction may come first.", "150 °C": {"r²SCAN+rVV10": -4, "range_over_the_functionals": [-4, 3]}, "300 °C": {"r²SCAN+rVV10": 2, "range_over_the_functionals": [2, 7]}}, "in_r²SCAN+rVV10": {"geometry": {"about": "A bond here is a distance within 0.4 Å of the sum of two covalent radii, or 0.3 Å with H.", "binding": "Its N is bonded to 1 Ru of the surface.", "bonds_to_the_surface": {"adsorbate N (which had bonds to 1 C and 2 H) to surface Ru": {"ang": [2.22], "bond_index_ICOBI": [0.34]}}, "height_of_its_lowest_N_over_the_outermost_Ru_ang": 2.28, "its_most_changed_bonds_free_and_adsorbed_ang": {"C–N": [[1.473, 1.501]], "C–C": [[1.533, 1.519], [1.526, 1.519], [1.526, 1.532]], "C–H": [[1.093, 1.104], [1.093, 1.104], [1.09, 1.093], [1.09, 1.093]]}, "angles_free_and_adsorbed_deg": {"at its bonded N": [[106.1, 109.6, 109.6], [105.3, 108.1, 108.1]]}, "largest_move_in_the_slab_but_for_H_ang": {"Ru": 0.07}, "shortest_distance_to_its_periodic_images_ang": 6.47}, "parts_of_the_energy_eV": {"straining_the_slab": 0.06, "straining_the_adsorbate": 0.08, "between_its_periodic_images_without_the_slab": 0.0, "joining_the_two_in_those_shapes": -1.78}, "rVV10's_term_within_the_whole_eV": -0.52, "bader_charges_e": {"net_on_the_adsorbate's_atoms": 0.11, "at_its_closest_bonds_before_and_after": {"adsorbate N (which had bonds to 1 C and 2 H)": [-1.03, -1.04], "surface Ru": [-0.06, 0.12]}}, "dipole_of_the_free_adsorbate_debye": 1.21, "work_function_clean_and_covered_eV": [5.15, 3.78], "d_band_centre_of_the_clean_site_from_the_fermi_level_eV": {"Ru": -1.59}, "structure": {"about": "In Å, from the slab's nearest atom, with z along the outward normal.", "cell_ang": [[10.788, 0.0, 0.0], [-5.394, 9.343, 0.0], [0.0, 0.0, 27.0]], "adsorbate": ["C 1.24 1.74 3.13", "C 0.00 0.88 3.28", "C 0.01 0.16 4.63", "C -1.27 1.71 3.14", "N 0.01 -0.18 2.21", "H 2.15 1.14 3.10", "H 1.19 2.35 2.21", "H 1.31 2.45 3.96", "H 0.00 0.89 5.45", "H -0.87 -0.48 4.74", "H 0.90 -0.45 4.74", "H -1.24 2.32 2.22", "H -1.35 2.42 3.97", "H -2.17 1.10 3.11", "H 0.82 -0.77 2.36", "H -0.80 -0.79 2.37"], "nearest_atoms_of_the_slab": ["Ru 0.00 0.00 0.00", "Ru 1.37 2.35 -0.06", "Ru -1.37 2.34 -0.07", "Ru -1.36 -2.37 -0.08", "Ru 1.36 -2.37 -0.08", "Ru 2.73 -0.02 -0.08", "Ru -2.73 -0.02 -0.08", "Ru 0.00 4.67 -0.07", "Ru 2.70 4.67 -0.07", "Ru -2.70 4.67 -0.07", "Ru -4.05 2.33 -0.07", "Ru 4.05 2.33 -0.07"]}}, "as_the_other_functionals_relaxed_it": {"rev-vdW-DF2": {"lattice_longer_by_percent": 0.5, "bond_from_its_N_to_Ru_ang": 2.23}, "vdW-DF2": {"lattice_longer_by_percent": 3.6, "bond_from_its_N_to_Ru_ang": 2.35}}, "orbital_levels_from_the_vacuum_eV": {"about": "An empty level within 1.2 eV of the vacuum is left out.", "r²SCAN+rVV10": {"free_adsorbate": {"highest_filled": -5.71}}}, "runs_below": "They are those on the slab with its adsorbate, and any that ran out of memory. The references' had like inputs, and are left out with their warnings. The first steps were stopped after six on purpose, which the DFT code can call a failure.", "run_times": ["relaxations with a learned potential, and not DFT (80 atoms): 26 s on one shared H100.", "search for poses with the learned potential PET-MAD-S 1.6.0 and D3 (80 atoms): 1,030 s on 16 vCPUs (AMD EPYC).", "r²SCAN+rVV10 first steps from several poses in the DFT code, 3 runs (80 atoms): 319 to 932 s each on 8 vCPUs (AMD EPYC).", "r²SCAN+rVV10 relaxation, 4 runs (80 atoms): 259 to 1,104 s each on 8 vCPUs (AMD EPYC).", "r²SCAN+rVV10 single point (80 atoms): 853 s on 8 vCPUs (AMD EPYC).", "rev-vdW-DF2 relaxation (80 atoms): 257 s on 8 vCPUs (AMD EPYC).", "rev-vdW-DF2 single point (80 atoms): 200 s on 8 vCPUs (AMD EPYC).", "vdW-DF2 relaxation (80 atoms): 730 s on 8 vCPUs (AMD EPYC).", "vdW-DF2 single point (80 atoms): 183 s on 8 vCPUs (AMD EPYC)."]}